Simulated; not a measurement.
{"title": "H₂O replacing H on (*Ge)₂(*SiH)GeH, with a second H₂O as the proton's relay, on Si₀.₅Ge₀.₅(100)-(2×1), with one H on each dimer atom", "sort": "exchange of an end group", "process": "chemical etching, by neutral molecules or atoms in a vacuum, with no ions, light or solvent", "equation": "(*Ge)₂(*SiH)GeH + H₂O(g) + H₂O(g) → (*Ge)₂(*SiH)Ge(OH) + H₂(g) + H₂O(g)", "notation": "A star marks an atom that is bound to the rest of the solid, a dot a dangling bond, and (g) one molecule or atom in the gas.", "surface": "Si₀.₅Ge₀.₅(100)-(2×1), with one H on each dimer atom.", "molecules": ["H₂O, water"], "series": [{"series": "A molecule breaks one of a surface atom's bonds (the proton's relay: H₂O; the surface: Si₀.₅Ge₀.₅(100)-(2×1), with one H on each dimer atom; the site: 1; the bond: to H; the atom's end groups: H; the atom's bonds to the solid: 3)", "what_changes": "the etchant", "here": "H₂O"}, {"series": "A molecule breaks one of a surface atom's bonds (the etchant: H₂O; the surface: Si₀.₅Ge₀.₅(100)-(2×1), with one H on each dimer atom; the site: 1; the bond: to H; the atom's end groups: H; the atom's bonds to the solid: 3)", "what_changes": "the proton's relay", "here": "H₂O"}, {"series": "A molecule breaks one of a surface atom's bonds (the etchant: H₂O; the proton's relay: H₂O; the atom's end groups: H; the atom's bonds to the solid: 3; the kind of bond: an end group's)", "what_changes": "the surface and its site", "here": "Si₀.₅Ge₀.₅(100)-(2×1), with one H on each dimer atom; site 1; (*Ge)₂(*SiH)GeH; bond to H"}], "method": {"slab": "The slab was cut from the bulk crystal, with 7 atomic layers and an H-capped back. The lowest 2 layers and their H are held. For this record DFT relaxed all but the 32 held atoms of the slab's 80 (Ge₂₈Si₂₈H₂₄), in a periodic cell of 11.07 by 11.07 Å at 90° (1.22 nm²) that is 25 Å high.", "dft": "Plane-wave PAW DFT, with a cutoff of 540 eV (around which the plane waves fade out), a 2×2 mesh of k-points shifted from Γ by 0.5 and 0.5 of a step, Gaussian smearing of 0.01 eV and a dipole correction. Each gas is one molecule in a box, at the same cutoff. Structures were converged on r²SCAN+rVV10's own forces, to 0.03 eV/Å unless a doubt says otherwise, by our optimiser, in which a learned potential only chooses the next point. Each energy is then a single point with a search for lower electronic states, magnetic ones included. The values in HSE06-D3(BJ), rev-vdW-DF2, RPBE and ωB97M-V are such single points on r²SCAN+rVV10's structures, and not those methods' own minima or saddles. RPBE has no dispersion term, so can put a state that dispersion binds, as it does a large adsorbed molecule, far too high.", "search": "Paths were searched with the potential PET-MAD (PET-MAD-S 1.6, learned from r²SCAN without spin), with D3(BJ) added. From 1 choice of reacting atoms it relaxed 179 poses with the bonds half made, tried to climb from 26 of them to saddles, and drove the bonds from 16 other starts, and found 42 paths, repeats included. 5 of the lowest paths were then tried in DFT. The record gives one that runs downhill from the gas if there is one, and otherwise the lowest, preferring those without side reactions. Each saddle has a negative curvature in DFT, and was followed down on both sides. A lower path, or another reaction altogether, may exist. Any barrier between the gas and the path's start wasn't searched for in DFT. Beside those counts, a second search from 40 new starts, with another learned potential, offered DFT two further paths. The path that is given came from it. The lowest product was also sought by a second search, from new starts.", "clusters": "A value “on a cluster” is the slab's in ωB97M-V, plus the named method's less ωB97M-V's on H14Ge3O2Si, which is cut from each structure around the reacting atoms, with H on its 8 cut bonds. A gas is its own cluster. Those runs are the DFT code's, all-electron and scalar-relativistic, with the functionals in x2c-TZVPPall with added diffuse functions, and with no counterpoise correction. CCSD(T) is on restricted Hartree–Fock orbitals, with a frozen core and frozen natural orbitals, in x2c-TZVPPall, and MP2 adds the step to x2c-QZVPPall with diffuse functions, without extrapolating. Whatever the cluster leaves out, such as most of a molecule's binding by dispersion, stays the hybrid's. As a test of the cut, the change from r²SCAN+rVV10 to ωB97M-V in the barrier differs by 0.07 eV between cluster and slab, or 4% of that value.", "zero_point_terms": "They are harmonic, from the vibrations of 12 atoms at and around the reacting bonds, with all the others held.", "warnings": "The optimiser's points go through the program's interface for dynamics, which can warn of a trajectory's energy whenever the search jumps to an unrelated structure. A real change of electronic state at a given structure shows against its single point, and is then listed as a doubt."}, "known_errors": ["Where 17 saddles from the same search were set against experiments, mostly for small molecules on silicon and metals, r²SCAN+rVV10's energy from the gas was off by 0.38 eV on average (70% of their mean size), and too low in 16. Against seven measured activation energies of eliminations from silanes, halodisilanes and germanes in the gas, r²SCAN+rVV10 with zero-point terms was off by 0.18 eV on average (8%), and missed our mark on the changes between like reactions (0.28 eV off, or about 100% of their mean size). On those molecules ωB97M-V (7%) and CCSD(T) (5%) met our marks. The highest step of one atom's removal didn't predict the measured activation energies of eight whole etches of Si and SiO₂, and missed our mark. Three of those, all by halogens or their atoms, had a stage for which no path to a stable product was found, and the other five were off by 0.8 eV on average (about 80%).", "In a random 44 steps with a whole barrier, a harder search from another seed moved that by a mean 0.04 eV (3%), and lowered no highest saddle by over 0.05 eV, but in two it found only a barrier 0.3 or 0.5 eV (5 or 48%) higher. Of eight with a partial or stray path, it lowered one by 1.05 eV (75% of those barriers' mean). Of 11 with no barrier, it gave a saddle in one. ", "Energies are electronic ones, extrapolated to no smearing, with no zero-point, thermal or entropy terms and no spin–orbit coupling. They hold for this slab and coverage, and the slab's size wasn't varied for this case."], "doubts": ["The alloy is one random arrangement, with each layer half Ge and every dimer Si–Ge, whereas Ge gathers at a real face."], "reacting_bonds": {"mechanism_searched": "The reacting Ge atom gains OH, and the H atom from which it parts gains H. The proton goes by way of a second H₂O, which takes it and gives up one of its own.", "site_and_mechanism": "by a relay", "bonds_to_form": ["Ge52–O81", "O84–H82", "H76–H85"], "bonds_to_break": ["O81–H82", "O84–H85", "Ge52–H76"]}, "outcome": "One saddle was found on the path.", "values": [{"quantity": "barrier", "definition": "The energy of the saddle less that of the path's start.", "eV": {"r²SCAN+rVV10": 1.69, "CCSD(T) on a cluster": 2.28, "HSE06-D3(BJ)": 1.81, "rev-vdW-DF2": 1.54, "RPBE": 1.55, "ωB97M-V": 2.18}, "agreement": "The slab's 4 methods with dispersion span 0.64 eV, or 38% of r²SCAN+rVV10's value.", "zero_point_term_to_add_eV": {"r²SCAN+rVV10": -0.12}}, {"quantity": "saddle's energy from the gas", "definition": "The energy of the saddle less that of the reactants apart. It's negative where the saddle lies below the gas's level.", "eV": {"r²SCAN+rVV10": 1.03, "CCSD(T) on a cluster": 1.64, "HSE06-D3(BJ)": 1.23, "rev-vdW-DF2": 1.01, "RPBE": 1.68, "ωB97M-V": 1.51}, "agreement": "The slab's 4 methods with dispersion agree on the sign, and span 0.50 eV, or 49% of r²SCAN+rVV10's value. RPBE, without dispersion, has the same sign as r²SCAN+rVV10.", "zero_point_term_to_add_eV": {"r²SCAN+rVV10": 0.01}}, {"quantity": "reverse barrier", "definition": "The energy of the saddle less that of the path's end.", "eV": {"r²SCAN+rVV10": 1.59, "CCSD(T) on a cluster": 2.13, "HSE06-D3(BJ)": 1.65, "rev-vdW-DF2": 1.55, "RPBE": 1.6, "ωB97M-V": 2.03}, "agreement": "The slab's 4 methods with dispersion span 0.48 eV, or 30% of r²SCAN+rVV10's value.", "zero_point_term_to_add_eV": {"r²SCAN+rVV10": 0.01}}, {"quantity": "largest rise", "definition": "Each method's own largest rise from one state to a later one, between the reactants and the products, among the states that it calculated. In r²SCAN+rVV10 it's from the path's start to the saddle.", "eV": {"r²SCAN+rVV10": 1.69, "CCSD(T) on a cluster": 2.28, "HSE06-D3(BJ)": 1.81, "rev-vdW-DF2": 1.54, "RPBE": 1.68, "ωB97M-V": 2.18}, "agreement": "The slab's 4 methods with dispersion span 0.64 eV, or 38% of r²SCAN+rVV10's value.", "zero_point_term_to_add_eV": {"r²SCAN+rVV10": -0.12}}, {"quantity": "adsorption energy", "definition": "The energy of the path's start less that of the reactants apart. It's negative where the gas binds, before it reacts. Only places near the reacting sites were searched.", "eV": {"r²SCAN+rVV10": -0.66, "CCSD(T) on a cluster": -0.64, "HSE06-D3(BJ)": -0.58, "rev-vdW-DF2": -0.54, "RPBE": 0.13, "ωB97M-V": -0.67}, "agreement": "The slab's 4 methods with dispersion agree on the sign, and span 0.13 eV, or 20% of r²SCAN+rVV10's value. RPBE, without dispersion, has the opposite sign to r²SCAN+rVV10.", "zero_point_term_to_add_eV": {"r²SCAN+rVV10": 0.13}}, {"quantity": "reaction energy", "definition": "The energy of the products apart less that of the reactants apart. It's negative where the step releases energy. The surface after was relaxed from this path's end, and may not be in its lowest form.", "eV": {"r²SCAN+rVV10": 0.0, "CCSD(T) on a cluster": 0.1, "HSE06-D3(BJ)": 0.13, "rev-vdW-DF2": -0.03, "RPBE": 0.11, "ωB97M-V": 0.1}, "agreement": "The slab's 4 methods with dispersion lie on both sides of zero, and span 0.16 eV.", "zero_point_term_to_add_eV": {"r²SCAN+rVV10": -0.15}}, {"quantity": "reaction energy before anything leaves", "definition": "The energy of the path's end less that of the reactants apart.", "eV": {"r²SCAN+rVV10": -0.56, "CCSD(T) on a cluster": -0.49, "HSE06-D3(BJ)": -0.42, "rev-vdW-DF2": -0.55, "RPBE": 0.08, "ωB97M-V": -0.51}, "agreement": "The slab's 4 methods with dispersion agree on the sign, and span 0.14 eV, or 25% of r²SCAN+rVV10's value. RPBE, without dispersion, has the opposite sign to r²SCAN+rVV10.", "zero_point_term_to_add_eV": {"r²SCAN+rVV10": 0.0}}, {"quantity": "desorption energy of what leaves", "definition": "The energy of the products apart less that of the path's end. It includes the surface's relaxation afterwards, and no barrier to it was searched for.", "eV": {"r²SCAN+rVV10": 0.56, "CCSD(T) on a cluster": 0.58, "HSE06-D3(BJ)": 0.55, "rev-vdW-DF2": 0.51, "RPBE": 0.02, "ωB97M-V": 0.61}, "agreement": "The slab's 4 methods with dispersion agree on the sign, and span 0.10 eV, or 18% of r²SCAN+rVV10's value.", "zero_point_term_to_add_eV": {"r²SCAN+rVV10": -0.15}}], "rate_constants": {"about": "log₁₀ of rates in s⁻¹ over one saddle at one site, by harmonic transition-state theory. Each takes its method's energies, and r²SCAN+rVV10's quantum vibrations of the atoms that the zero-point terms cover, with those under 50 cm⁻¹ raised to that. The spread is that of the methods with dispersion. It isn't the whole error, since tunnelling, other paths, anharmonic motion and the other atoms' entropy are left out. None is given where a barrier is too low for the theory, or from a molecule that the method binds by under 3kT. They haven't been checked against measurements, and aren't rates of growth or etching.", "tables": [{"of": "From the path's start over the saddle. The molecule can desorb instead, so this doesn't rank gases by how readily they react.", "rates": [{"celsius": 25, "log10_per_second": {"r²SCAN+rVV10": -15.1, "CCSD(T) on a cluster": -25.2, "HSE06-D3(BJ)": -17.3, "rev-vdW-DF2": -12.7, "RPBE": null, "ωB97M-V": -23.5}, "spread_in_decades": 12.5}, {"celsius": 250, "log10_per_second": {"r²SCAN+rVV10": -4.3, "CCSD(T) on a cluster": -10.0, "HSE06-D3(BJ)": -5.5, "rev-vdW-DF2": -2.9, "RPBE": null, "ωB97M-V": -9.0}, "spread_in_decades": 7.1}, {"celsius": 600, "log10_per_second": {"r²SCAN+rVV10": 1.4, "CCSD(T) on a cluster": -2.0, "HSE06-D3(BJ)": 0.7, "rev-vdW-DF2": 2.3, "RPBE": null, "ωB97M-V": -1.4}, "spread_in_decades": 4.3}]}, {"of": "Backwards from the path's end over the saddle. The molecule can desorb instead, so this doesn't rank gases by how readily they react.", "rates": [{"celsius": 25, "log10_per_second": {"r²SCAN+rVV10": -15.8, "CCSD(T) on a cluster": -24.9, "HSE06-D3(BJ)": -16.8, "rev-vdW-DF2": -15.1, "RPBE": null, "ωB97M-V": -23.1}, "spread_in_decades": 9.8}, {"celsius": 250, "log10_per_second": {"r²SCAN+rVV10": -4.8, "CCSD(T) on a cluster": -10.0, "HSE06-D3(BJ)": -5.4, "rev-vdW-DF2": -4.4, "RPBE": null, "ωB97M-V": -9.0}, "spread_in_decades": 5.6}, {"celsius": 600, "log10_per_second": {"r²SCAN+rVV10": 0.8, "CCSD(T) on a cluster": -2.3, "HSE06-D3(BJ)": 0.5, "rev-vdW-DF2": 1.1, "RPBE": null, "ωB97M-V": -1.7}, "spread_in_decades": 3.4}]}]}, "notes": ["A separate search over sites and conformers found no product of this equation alone that lies more than 0.05 eV below this path's."], "states": {"about": "All of these are r²SCAN+rVV10's, unless a key names another method. An atom's number is its place in the cell, and a bonded neighbour is any atom within about 1.3 times the sum of the covalent radii, which at a saddle can be a mere contact. Energies count from the surface before the step, with any arriving gas far away. An imaginary wavenumber is from DFT's curvature along a direction that the optimiser's model gave, so its size is a lower limit. Stiff vibrations are the harmonic ones above 1300 cm⁻¹, of the atoms around the reacting bonds alone. Bader's charges are left out where their basins were doubtful, and on a slab with covalent bonds between like atoms, where their signs can mislead. Löwdin's are on another scale, and are too positive by the electrons that their orbitals miss, as their mean shows. A slab's gap and edges are those of the whole thin slab at its k-points, surface states and underside included, so they aren't the material's own. Those points omit Γ, so they can overstate even the slab's gap, and serve only to compare states. Where a molecule has no bound empty level, its LUMO is a state of its box. The dipole is the whole cell's, and is positive where its positive end is on top.", "in_order": [{"state": "the surface before the step", "is": "a minimum", "lengths_Å": {"Ge52–H76": 1.54}, "stiff_vibrations_per_cm": [2055, 2160], "bonded_neighbours_Å": {"Ge52": "H76 1.54, Ge44 2.44, Ge45 2.45, Si49 2.45", "H76": "Ge52 1.54"}, "loewdin_charges_e": {"Ge52": 0.08, "H76": -0.02, "mean of all atoms": 0.03}, "gap_eV": {"r²SCAN+rVV10": 1.68, "HSE06-D3(BJ)": 2.07}, "band_edges_from_the_vacuum_eV": {"r²SCAN+rVV10": {"highest_filled": -5.06, "lowest_empty": -3.38}, "HSE06-D3(BJ)": {"highest_filled": -5.27, "lowest_empty": -3.2}}, "dipole_e_Å": 0.01}, {"state": "the first arriving gas", "is": "a molecule of H₂O", "lengths_Å": {"O81–H82": 0.96}, "stiff_vibrations_per_cm": [1642, 3811, 3913], "bonded_neighbours_Å": {"O81": "H82 0.96, H83 0.96", "H82": "O81 0.96"}, "loewdin_charges_e": {"O81": -0.73, "H82": 0.43, "mean of all atoms": 0.04}, "homo_lumo_gap_eV": {"r²SCAN+rVV10": 7.22, "HSE06-D3(BJ)": 7.97}}, {"state": "the second arriving gas", "is": "a molecule of H₂O", "lengths_Å": {"O84–H85": 0.96}, "stiff_vibrations_per_cm": [1642, 3811, 3913], "bonded_neighbours_Å": {"O84": "H85 0.96, H86 0.96", "H85": "O84 0.96"}, "loewdin_charges_e": {"O84": -0.73, "H85": 0.43, "mean of all atoms": 0.04}, "homo_lumo_gap_eV": {"r²SCAN+rVV10": 7.22, "HSE06-D3(BJ)": 7.97}}, {"state": "the path's start", "is": "a minimum", "energy_eV": -0.66, "lengths_Å": {"Ge52–O81": 3.36, "O84–H82": 1.98, "H76–H85": 2.49, "O81–H82": 0.97, "O84–H85": 0.96, "Ge52–H76": 1.53}, "stiff_vibrations_per_cm": [1622, 1645, 2074, 2156, 3648, 3757, 3845, 3853], "bonded_neighbours_Å": {"Ge52": "H76 1.53, Si49 2.44, Ge45 2.44, Ge44 2.44", "H76": "Ge52 1.53", "O81": "H83 0.96, H82 0.97", "H82": "O81 0.97", "O84": "H85 0.96, H86 0.96", "H85": "O84 0.96"}, "loewdin_charges_e": {"Ge52": 0.08, "H76": -0.02, "O81": -0.72, "H82": 0.41, "O84": -0.7, "H85": 0.42, "mean of all atoms": 0.03}, "gap_eV": {"r²SCAN+rVV10": 1.67, "HSE06-D3(BJ)": 2.06}, "dipole_e_Å": 0.1}, {"state": "the saddle", "is": "a saddle", "energy_eV": 1.03, "lengths_Å": {"Ge52–O81": 1.94, "O84–H82": 1.15, "H76–H85": 1.11, "O81–H82": 1.27, "O84–H85": 1.15, "Ge52–H76": 1.84}, "angles_deg": {"H82–O81–Ge52": 111, "H76–Ge52–O81": 79, "O81–H82–O84": 155, "H85–O84–H82": 86, "O84–H85–H76": 158, "Ge52–H76–H85": 121}, "imaginary_wavenumber_per_cm": 1193, "stiff_vibrations_per_cm": [1330, 1471, 1518, 1636, 1957, 2162, 3782, 3784], "bonded_neighbours_Å": {"Ge52": "H76 1.84, O81 1.94, Ge44 2.46, Ge45 2.57, Si49 2.46", "H76": "Ge52 1.84", "O81": "H83 0.96, Ge52 1.94", "H82": "O84 1.15", "O84": "H86 0.97, H85 1.15, H82 1.15", "H85": "O84 1.15"}, "loewdin_charges_e": {"Ge52": 0.42, "H76": -0.21, "O81": -0.68, "H82": 0.39, "O84": -0.6, "H85": 0.3, "mean of all atoms": 0.03}, "gap_eV": {"r²SCAN+rVV10": 1.55, "HSE06-D3(BJ)": 1.93}, "dipole_e_Å": 0.11}, {"state": "the path's end", "is": "a minimum", "energy_eV": -0.56, "lengths_Å": {"Ge52–O81": 1.83, "O84–H82": 0.98, "H76–H85": 0.75, "O81–H82": 1.82, "O84–H85": 3.93, "Ge52–H76": 3.95}, "stiff_vibrations_per_cm": [1646, 2161, 3517, 3809, 3857, 4373], "bonded_neighbours_Å": {"Ge52": "O81 1.83, Ge44 2.44, Ge45 2.45, Si49 2.46", "H76": "H85 0.75", "O81": "H83 0.96, Ge52 1.83", "H82": "O84 0.98", "O84": "H86 0.96, H82 0.98", "H85": "H76 0.75"}, "loewdin_charges_e": {"Ge52": 0.46, "H76": 0.02, "O81": -0.72, "H82": 0.4, "O84": -0.73, "H85": 0.04, "mean of all atoms": 0.03}, "gap_eV": {"r²SCAN+rVV10": 1.65, "HSE06-D3(BJ)": 2.05}, "dipole_e_Å": 0.14}, {"state": "the surface after the step", "is": "a minimum", "lengths_Å": {"Ge52–O81": 1.8}, "stiff_vibrations_per_cm": [2155, 3819], "bonded_neighbours_Å": {"Ge52": "O81 1.80, Ge44 2.44, Ge45 2.46, Si49 2.47", "O81": "H83 0.96, Ge52 1.80"}, "loewdin_charges_e": {"Ge52": 0.5, "O81": -0.72, "mean of all atoms": 0.03}, "gap_eV": {"r²SCAN+rVV10": 1.65, "HSE06-D3(BJ)": 2.04}, "band_edges_from_the_vacuum_eV": {"r²SCAN+rVV10": {"highest_filled": -5.08, "lowest_empty": -3.43}, "HSE06-D3(BJ)": {"highest_filled": -5.3, "lowest_empty": -3.26}}, "dipole_e_Å": -0.01}, {"state": "the first leaving gas", "is": "a molecule of H₂", "lengths_Å": {"H76–H85": 0.74}, "stiff_vibrations_per_cm": [4432], "bonded_neighbours_Å": {"H76": "H85 0.74", "H85": "H76 0.74"}, "loewdin_charges_e": {"H76": 0.04, "H85": 0.04, "mean of all atoms": 0.04}, "homo_lumo_gap_eV": {"r²SCAN+rVV10": 10.91, "HSE06-D3(BJ)": 11.49}}, {"state": "the second leaving gas", "is": "a molecule of H₂O", "lengths_Å": {"O84–H82": 0.96}, "stiff_vibrations_per_cm": [1641, 3812, 3914], "bonded_neighbours_Å": {"H82": "O84 0.96", "O84": "H86 0.96, H82 0.96"}, "loewdin_charges_e": {"H82": 0.43, "O84": -0.73, "mean of all atoms": 0.04}, "homo_lumo_gap_eV": {"r²SCAN+rVV10": 7.22, "HSE06-D3(BJ)": 7.97}}]}, "structures": {"about": "Positions in Å of the reacting groups and the atoms that hold them, with the vacuum along +z. The minima and saddles are r²SCAN+rVV10's. The slab is periodic in its plane, so two bonded atoms may be printed a cell apart.", "the path's start": "Ge44 6.83 1.45 13.93; Ge45 9.63 4.24 13.88; Si49 6.04 5.10 15.09; Ge52 7.74 3.36 15.16; H76 8.07 3.06 16.63; O81 10.74 2.51 16.40; H82 10.11 1.81 16.63; H83 11.52 2.31 16.93; O84 8.73 0.42 16.89; H85 7.78 0.60 16.88; H86 8.80 -0.54 16.76", "the saddle": "Ge44 6.83 1.40 13.92; Ge45 9.57 4.18 13.90; Si49 6.03 5.16 15.13; Ge52 7.61 3.28 15.30; H76 6.43 2.70 16.58; O81 8.79 3.02 16.82; H82 8.32 2.14 17.61; H83 9.72 3.00 16.55; O84 7.50 1.55 18.14; H85 6.77 2.05 17.41; H86 7.54 0.61 17.88", "the path's end": "Ge44 6.82 1.41 13.94; Ge45 9.65 4.24 13.82; Si49 6.05 5.10 15.11; Ge52 7.77 3.33 15.09; H76 5.19 2.68 18.01; O81 8.25 2.82 16.78; H82 8.43 1.01 16.70; H83 8.92 3.40 17.15; O84 8.43 0.08 16.43; H85 5.92 2.72 17.89; H86 7.92 -0.38 17.10"}, "run_times": ["search for the step's paths with the learned potential PET-MAD and D3(BJ) (86 atoms): 1,681 s on 16 vCPUs (AMD EPYC).", "starts for a second search with the learned potential PET-MAD and D3(BJ) (86 atoms): 190 s on 8 vCPUs (AMD EPYC).", "searches for saddles and their ends with a learned potential, and not DFT (86 atoms): 19 s on one shared H100.", "single points on a second search's paths with the learned potential PET-MAD and D3(BJ) (86 atoms): 36 s on 4 vCPUs (AMD EPYC).", "r²SCAN+rVV10 relaxation, with the learned potential PET-MAD choosing the steps, 11 runs (80 to 86 atoms): 45 to 96 s each on 16 vCPUs (AMD EPYC, Intel Xeon).", "r²SCAN+rVV10 single point, with a search for lower electronic states, 14 runs (80 to 86 atoms): 72 to 137 s each on 16 vCPUs (AMD EPYC).", "r²SCAN+rVV10 relaxation of a molecule in the DFT code, with the learned potential PET-MAD choosing the steps, 3 runs (2 to 3 atoms): 9 to 32 s each on 8 vCPUs (AMD EPYC).", "r²SCAN+rVV10 single point of a molecule in the DFT code, with a search for lower electronic states, 3 runs (2 to 3 atoms): 13 to 38 s each on 8 vCPUs (AMD EPYC, Intel Xeon).", "r²SCAN+rVV10 search for saddles and their ends in the DFT code, with the learned potential PET-MAD choosing the steps (86 atoms): 1,159 s on 16 vCPUs (Intel Xeon).", "search for the lowest product with the learned potential PET-MAD and D3(BJ), 2 runs (83 to 86 atoms): 155 to 228 s each on 16 vCPUs (AMD EPYC).", "first guesses at the step's saddles with the learned potential PET-MAD and D3(BJ) (83 atoms): 255 s on 16 vCPUs (AMD EPYC).", "relaxations with a learned potential, and not DFT (81 atoms): 6 s on one shared H100.", "checks of the proposed structures with the learned potential PET-MAD and D3(BJ) (83 atoms): 23 s on 8 vCPUs (AMD EPYC).", "rev-vdW-DF2 single point of a molecule in the DFT code, with a search for lower electronic states, 3 runs (2 to 3 atoms): 9 to 19 s each on 8 vCPUs (AMD EPYC, Intel Xeon).", "RPBE single point of a molecule in the DFT code, with a search for lower electronic states, 3 runs (2 to 3 atoms): 6 to 11 s each on 8 vCPUs (AMD EPYC, Intel Xeon).", "HSE06-D3(BJ) single point of a molecule in the DFT code, with a search for lower electronic states, 3 runs (2 to 3 atoms): 11 to 20 s each on 8 vCPUs (AMD EPYC, Intel Xeon).", "ωB97M-V single point of a molecule in the DFT code, with a search for lower electronic states, 3 runs (2 to 3 atoms): 30 to 65 s each on 8 vCPUs (AMD EPYC, Intel Xeon).", "rev-vdW-DF2 single point, with a search for lower electronic states (80 atoms): 89 s on 16 vCPUs (AMD EPYC).", "RPBE single point, with a search for lower electronic states (80 atoms): 66 s on 16 vCPUs (AMD EPYC).", "HSE06-D3(BJ) single point, with a search for lower electronic states (80 atoms): 17 s on one H200.", "ωB97M-V single point, with a search for lower electronic states (80 atoms): 38 s on one H200.", "rev-vdW-DF2 single points on 4 structures in the DFT code, with a search for lower electronic states (86 atoms): 201 s on 16 vCPUs (AMD EPYC).", "RPBE single points on 4 structures in the DFT code, with a search for lower electronic states (86 atoms): 423 s on 16 vCPUs (Intel Xeon).", "HSE06-D3(BJ) single points on 4 structures in the DFT code, with a search for lower electronic states (86 atoms): 67 s on one H200.", "ωB97M-V single points on 4 structures in the DFT code, with a search for lower electronic states (86 atoms): 157 s on one H200.", "r²SCAN+rVV10 force constants by finite differences in the DFT code, 5 runs (80 to 86 atoms): 372 to 2,196 s each on 16 vCPUs (AMD EPYC, Intel Xeon).", "r²SCAN+rVV10 force constants by finite differences in the DFT code, 3 runs (2 to 3 atoms): 32 to 66 s each on 8 vCPUs (AMD EPYC, Intel Xeon).", "single points of a molecule or a capped cluster in HSE06-D3(BJ), ωB97M-V, r²SCAN+rVV10, in a triple-zeta basis, in the DFT code, 8 runs (2 to 20 atoms): 2 to 28 s each on 8 vCPUs (AMD EPYC).", "CCSD(T) of a molecule or a capped cluster in a triple-zeta basis, with MP2 in a quadruple-zeta one, in the DFT code, 5 runs (14 to 20 atoms): 32 to 282 s each on 16 vCPUs (AMD EPYC, Intel Xeon).", "CCSD(T) of a molecule or a capped cluster in a triple-zeta basis, with MP2 in a quadruple-zeta one, in the DFT code, 3 runs (2 to 3 atoms): 3 to 8 s each on 8 vCPUs (AMD EPYC)."]}